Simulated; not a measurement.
{"subject": "Diffusion of one Ag adatom on W(110)", "series": ["Adatoms on W(110), in which the adatom changes", "Ag adatoms on metals' bcc (110) faces, in which the substrate's metal changes"], "substrate": "The cell has W₆₄ and one adatom, in 10.95 × 10.95 Å at 109°, and is 22.2 Å high. It was cut from the bcc crystal (a = 3.162 Å in r²SCAN+rVV10), with close-packed rows along x, and its lowest 32 atoms are held. The clean slab was relaxed in each semilocal method, also from one random shake, which found nothing lower by over 0.02 eV. No other reconstruction was tried, whatever the real face does.", "method": {"r²SCAN+rVV10": "Plane-wave PAW in the DFT code, with a cutoff of 450 eV (the middle of a smooth one), 3 × 3 k-points centred on Γ, Gaussian smearing of 0.15 eV extrapolated to zero, and a dipole correction. Sites and saddles were run without spin, unless a test of each found a lower magnetic state. Each site and saddle is converged to 0.03 eV/Å on DFT's own forces, and each saddle's DFT curvature along its path is negative or nearly zero, unless a doubt says otherwise. Forces had an SCF tolerance of 1e-6 eV an atom, which is looser than the default. Each energy had the default, and the program's search for lower electronic states.", "PBEsol": "Converged in the same way at its own lattice constant (-0.2%), with a cutoff of 420 eV. Its points began at r²SCAN+rVV10's, and it had no search of its own for other sites or paths.", "RPBE": "Converged in the same way at its own lattice constant (+1.1%), with a cutoff of 420 eV. Its points began at r²SCAN+rVV10's, and it had no search of its own for other sites or paths.", "search": "The learned potential PET-MAD-S v1.6.0 and then PET-OMat-S v1.0.0, corrected to this case's 10 r²SCAN+rVV10 points, proposed the structures. From 6 unlike places it found 1 site and traced 2 paths between sites, and 3 exchanges with one surface atom, of which DFT followed the lowest if it came within about 0.6 eV of the hops. Every energy here is DFT's, but which sites a saddle joins, and the stability of each point in other directions, rest on that corrected potential. An exchange that DFT didn't follow can still end far below the adatom's lowest site.", "left_out": "The energies have no zero-point or thermal part, and no spin–orbit coupling. The cell is neutral, and the surface has no defects but those named."}, "known_errors": ["Against 87 measured barriers on flat faces, mostly of metals, r²SCAN+rVV10's median error is 26% (0.08 eV), more often too high than too low, which misses our mark of 20%. Between cases that share an adatom or a substrate and differ by over 0.1 eV, it has the right order in 169 of 186 pairs, with a mean error of 47% of the mean difference. The measurements have errors too, and those of different laboratories sometimes differ severalfold. On the 67 that all three have, the median errors are 25% in r²SCAN+rVV10, 26% in PBEsol and 19% in RPBE.", "Against 26 measured adsorption energies of metal atoms, nearly all on metals, r²SCAN+rVV10's median error is 26% (0.53 eV; always guessing the measured median gives 15%), and it binds too strongly in 21. That misses our mark of 10%.", "A harder search from other starts, begun on another potential, was made for 24 random cases of this sort. It changed none of 31 barriers by over 0.03 eV, and 2 more had a value in only one of the searches. Rearranged structures are only met by chance, and it met one over 0.1 eV below the usual search's lowest in 1 of those cases. In one its lowest site was 1.6 eV (20%) higher.", "In 15 random cases on flat metals, two more layers with a finer k-mesh and more vacuum changed barriers by a mean of 0.01 eV (2% of their mean size) and at most 0.03 eV, and adsorption energies by a mean of 0.04 eV (1% or less of their mean size) and at most 0.14 eV. In 1 case the larger cell gave no barrier. In one more the two cells' lowest sites were unlike structures, 2.8 eV apart.", "In 11 random cases on flat metals, a wider cell changed barriers by a mean of 0.01 eV (3% of their mean size) and at most 0.07 eV, and adsorption energies by a mean of 0.04 eV (1% of their mean size) and at most 0.11 eV. In one more the two cells' lowest sites were unlike structures, 1.1 eV apart."], "meanings": "An adsorption energy is from the clean slab and the free atom, and is negative where the atom binds. A barrier for hopping is the highest saddle on the lowest route that was found from the adatom's lowest site to a copy of it, less that site's energy. A structure counts as rearranged, and not as a site, if an atom of the slab has left its place, or if the adatom lies over 2 Å below where it would touch the slab from above (by covalent radii).", "energies_eV": {"barrier for hopping, in the easiest direction": {"r²SCAN+rVV10": 0.214, "PBEsol": 0.22, "RPBE": 0.159}, "adsorption energy": {"r²SCAN+rVV10": -3.171, "PBEsol": -3.121, "RPBE": -2.321}}, "agreement_between_methods": ["The barrier for hopping spans 0.061 eV among these 3 methods, or 31% of their mean size.", "The adsorption energy spans 0.850 eV among these 3 methods, or 30% of their mean size.", "They agree on the sign of each energy that more than one of them gives."], "rates_per_second": {"about": "At 25, 100, 250 and 400 °C, for crossing one copy of that saddle from the site that its barrier counts from, by transition-state theory with no tunnelling or recrossing. Every method takes r²SCAN+rVV10's prefactors, which treat the adatom alone, on a held slab, as a quantum harmonic oscillator. The prefactors haven't been checked against measurements, and an error of 0.1 eV in a barrier changes a rate 49-fold at 25 °C and 5.6-fold at 400 °C.", "hopping, in the easiest direction": {"prefactor": "4.9e11, 4.9e11, 4.9e11, 4.9e11 (from vibrations of 0.5, 2.3 and 4.0 THz at the site, and 2.1 and 4.1 THz across the saddle)", "note": "The barrier is under 3 kT from 400 °C in RPBE. The motion is then no longer by separate hops, and the rate is only a scale.", "r²SCAN+rVV10": "1.2e8, 6.3e8, 4.3e9, 1.2e10", "PBEsol": "9.4e7, 5.2e8, 3.7e9, 1.1e10", "RPBE": "1.0e9, 3.5e9, 1.4e10, 3.2e10", "fastest_over_slowest": "11, 6.7, 3.9, 2.9"}}, "routes_in_r²SCAN+rVV10": {"barrier for hopping, in the easiest direction": "Routes of this height span the whole plane. On the corrected potential one of them has 1 move, of 2.7 Å, and advances by (-2.7, 0.0) Å."}, "sites_and_saddles_in_r²SCAN+rVV10": {"lowest site": {"place": "a long bridge (the lattice's own site)", "nearest_neighbours_A": "2 W at 2.72, 1 W at 3.09, 1 W at 3.11", "height_over_the_clean_slab's_outermost_atom_A": 2.18, "most_displaced_atom_of_the_slab": "W, by 0.04 Å", "adatom's_Bader_charge_e": -0.19, "adatom's_Hirshfeld_moment_muB": 0.0, "change_in_the_work_function_eV": -0.39, "atoms_around_the_adatom_A": "Ag 0.00 0.00 0.00; W 0.93 1.33 -2.19; W -0.95 -1.32 -2.19; W 1.82 -1.29 -2.15; W -1.84 1.30 -2.15; W -0.01 0.01 -4.34"}, "saddle of the hop": {"energy_over_the_lowest_site_eV": 0.214, "place": "a short bridge", "nearest_neighbours_A": "2 W at 2.70", "height_over_the_clean_slab's_outermost_atom_A": 2.3, "most_displaced_atom_of_the_slab": "W, by 0.04 Å", "adatom's_Bader_charge_e": -0.15, "adatom's_Hirshfeld_moment_muB": 0.0, "change_in_the_work_function_eV": -0.43, "adatom's_rough_share_of_the_motion_along_the_path": 0.99, "atoms_around_the_adatom_A": "Ag 0.00 0.00 0.00; W -0.48 1.32 -2.30; W 0.48 -1.32 -2.30; W 2.28 1.28 -2.28; W -2.28 -1.28 -2.28; W -3.20 1.29 -2.29; W 3.20 -1.30 -2.29"}}, "clean_surface": {"work_function_eV": {"r²SCAN+rVV10": 4.98, "PBEsol": 4.91, "RPBE": 4.67}, "top_layer's_d_band_centre_from_the_Fermi_level_eV": {"r²SCAN+rVV10": {"W": 0.0}}}, "free_atom": {"moment_muB": {"r²SCAN+rVV10": 1.0, "PBEsol": 1.0, "RPBE": 1.0}}, "run_times": ["r²SCAN+rVV10 relaxation of a bulk metal in the DFT code (1 atoms): 9 s on 8 vCPUs (AMD EPYC).", "r²SCAN+rVV10 relaxation of a clean slab (64 atoms): 432 s on 16 vCPUs (AMD EPYC).", "search for sites and paths on the learned potential PET-MAD-S v1.6.0 (65 atoms): 142 s on 8 vCPUs (AMD EPYC).", "r²SCAN+rVV10 single points that steer the search in the DFT code, 2 runs (65 atoms): 74 to 345 s each on 16 vCPUs (Intel Xeon, Intel Xeon 6975P-C).", "search for sites and paths on the learned potential PET-OMat-S v1.0.0, corrected to the DFT points so far, 2 runs (65 atoms): 134 to 267 s each on 8 vCPUs (AMD EPYC, Intel Xeon).", "r²SCAN+rVV10 points that settle a minimum, and its search for lower states, in the DFT code (65 atoms): 747 s on 16 vCPUs (Intel Xeon 6975P-C).", "r²SCAN+rVV10 points that settle a saddle, and its search for lower states, in the DFT code (65 atoms): 821 s on 16 vCPUs (Intel Xeon).", "r²SCAN+rVV10 single point of a clean slab, with the search for lower states, in the DFT code (64 atoms): 322 s on 16 vCPUs (AMD EPYC).", "r²SCAN+rVV10 states of a free atom in the DFT code (1 atoms): 28 s on 8 vCPUs (AMD EPYC).", "r²SCAN+rVV10 single points for the adatom's vibrations in the DFT code, 2 runs (65 atoms): 240 to 278 s each on 16 vCPUs (Intel Xeon, Intel Xeon 6975P-C).", "PBEsol relaxation of a bulk metal in the DFT code (1 atoms): 8 s on 8 vCPUs (AMD EPYC).", "PBEsol relaxation of a clean slab, 2 runs (64 atoms): 22 to 196 s each on 16 vCPUs (AMD EPYC).", "PBEsol single point of a clean slab, with the search for lower states, in the DFT code (64 atoms): 198 s on 16 vCPUs (AMD EPYC).", "PBEsol states of a free atom in the DFT code (1 atoms): 9 s on 8 vCPUs (AMD EPYC).", "PBEsol points that settle a minimum, and its search for lower states, in the DFT code (65 atoms): 240 s on 16 vCPUs (AMD EPYC).", "PBEsol points that settle a saddle, and its search for lower states, in the DFT code (65 atoms): 521 s on 16 vCPUs (AMD EPYC 9755).", "RPBE relaxation of a bulk metal in the DFT code (1 atoms): 7 s on 8 vCPUs (AMD EPYC).", "RPBE relaxation of a clean slab, 2 runs (64 atoms): 18 to 209 s each on 16 vCPUs (AMD EPYC).", "RPBE single point of a clean slab, with the search for lower states, in the DFT code (64 atoms): 231 s on 16 vCPUs (AMD EPYC).", "RPBE states of a free atom in the DFT code (1 atoms): 10 s on 8 vCPUs (AMD EPYC).", "RPBE points that settle a minimum, and its search for lower states, in the DFT code (65 atoms): 468 s on 16 vCPUs (Intel Xeon Platinum 8488C).", "RPBE points that settle a saddle, and its search for lower states, in the DFT code (65 atoms): 219 s on 16 vCPUs (AMD EPYC)."]}